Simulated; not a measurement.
{"formula": "VNiRhGa", "space_group": "I-4m2", "property": "electric field gradients and quadrupole couplings", "method": {"name": "r²SCAN", "program": "our DFT code", "known_error": "In our tests on 74 crystals, none a known magnet or with a U, 83 quadrupole couplings lay typically 10% from the measured ones, but small ones can be far off, and in four salts with nearly degenerate d orbitals Fe's Mössbauer splittings were mostly 1.6 to 3 times too large."}, "notes": ["The gradients are for atoms at rest. Vzz is the tensor's principal value of largest size. A coupling is the size of eQVzz/h, for the isotope's tabulated quadrupole moment Q (Stone, IAEA, INDC(NDS)-0833, 2021).", "The gradient at Ni is less sure than the known error says. In our repeats of gradients over 0.3 × 10²¹ V/m² that passed our other checks, our DFT code's and VASP's sizes differed by over a quarter at 17 of 48 sites of Ni and 12 of 44 of Ir, against 4% of all others.", "The gradients are those of the magnetic state, whose order, uneven filling of the orbitals or slight distortion can give a site a gradient or an asymmetry that the structure's symmetry forbids. Where it makes a site's atoms differ, the largest is given. An NQR line leaves out the hyperfine field of that order, which would split it.", "The remaining notes are on the crystal's structure and ground state.", "r²SCAN can give a metal moments that are too large, or that the real one lacks, and can choose the wrong order."], "caution": "Some of these results are doubtful; see the notes after them.", "structure": {"cell": {"a": 3.81, "c": 7.029}, "sites": [["V", "2a", 0, 0, 0], ["Ni", "2c", 0, 0.5, 0.25], ["Rh", "2d", 0, 0.5, 0.75], ["Ga", "2b", 0, 0, 0.5]], "relaxed_in": "r²SCAN", "starting_structure": "a calculated one from the Alexandria database"}, "values": {"sites": {"V": {"Vzz_1e21_V_per_m2": 3.4, "asymmetry": 0.0, "isotope": "51V", "quadrupole_coupling_size_MHz": 4.28, "highest_NQR_line_MHz": 0.917}, "Ni": {"Vzz_1e21_V_per_m2": -0.98, "asymmetry": 0.0, "isotope": "61Ni", "quadrupole_coupling_size_MHz": 3.86, "highest_NQR_line_MHz": 1.93}, "Rh": {"Vzz_1e21_V_per_m2": -1.26, "asymmetry": 0.0}, "Ga": {"Vzz_1e21_V_per_m2": 2.48, "asymmetry": 0.0, "Vzz_axis": "along c", "isotope": "69Ga", "quadrupole_coupling_size_MHz": 10.3, "highest_NQR_line_MHz": 5.13}}}, "ground_state": {"method": "r²SCAN", "program": "our DFT code", "energy_above_hull_meV_per_atom": 4, "magnetic_order": "ferromagnetic"}, "notes_on_the_results": {"notes": ["By Löwdin's projections, Ga's p orbital along the axis of Vzz holds 0.90 electrons, and the two across it 0.91 each on average. These counts move charge from anions to cations, so they compare only between sites with like neighbours, and to about 0.03 electron. In our tests an imbalance of under 0.2 electron followed the gradient poorly.", "At V, Ni and Rh, a coarser mesh of k-points may change the gradient by up to a quarter, or by 0.04 × 10²¹ V/m² where it is small."]}, "run_times": {"this_property": ["Our DFT code, r²SCAN single point with electric field gradients, 2 runs (4 atoms, spin-polarised): 48 s (7,776 k-points) and 2.1 min (21,296 k-points) on 16 vCPUs (AMD EPYC).", "Our DFT code, r²SCAN single point (4 atoms, 4,800 k-points, spin-polarised): 2.4 min on 4 vCPUs (AMD EPYC).", "Together these used 56 vCPU-minutes."]}}